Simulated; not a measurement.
{"formula": "FeIrO4", "space_group": "P2/c", "property": "relaxed structure and formation energy", "method": {"name": "r²SCAN+U (U = 2.5 eV on Fe)", "program": "Our DFT code, and our DFT code for spin–orbit coupling, in r²SCAN's locally collinear form", "known_error": "On oxides and halides with a U in our tests, it missed measured formation enthalpies by 0.03 eV per atom and volumes by 1% on average. Its competing phases and elements may have used any of our builds. Put on one zero, their energies agreed within 0.13 meV per atom in nine of ten, but about one magnetic run in fifty ended in another state."}, "notes": ["A learned potential took the relaxation's first steps, and DFT finished it. No distortion of lower symmetry was looked for, except any that an order of spins or orbitals brings, so the crystal may be unstable against one.", "The values with spin–orbit coupling rest on a further run, with no atom moved and the spins started along c. All the others leave it out. In our tests on six compounds, our DFT code and VASP differed by 0.01 eV per atom on average in the coupling's effect on the formation energy.", "The hull is built from a list of measured and predicted phases of these elements, in the same method. Most of those were relaxed by a learned potential and then loosely by DFT, which in a few left the potential's cell as it was.", "The energies of the metals with a U, and of O₂, F₂ and Cl₂, each have a shift that is fitted to measured formation enthalpies.", "The states at the Fermi level are averaged over about 0.1 eV.", "A label such as O1 counts that element's sites, in the structure's order.", "The formation energy is relative to Fe's fitted energy, fcc Ir and O₂'s fitted energy.", "The magnetic orders were compared without spin–orbit coupling, which is strong on Ir, and can change which is lowest.", "r²SCAN+U can choose the wrong magnetic order, or give one to a crystal that really has none."], "caution": "Some of these results are doubtful; see the notes after them.", "values": {"formation_energy_eV_per_atom": -1.194, "energy_above_hull_meV_per_atom": 56, "band_gap_eV": 0.0, "states_at_fermi_level_per_eV_per_atom": 0.38, "unenhanced_sommerfeld_coefficient_mJ_per_K2_per_mol_of_atoms": 0.9, "density_g_per_cm3": 8.27, "volume_Å3_per_atom": 10.45, "magnetic_order": "ferrimagnetic", "kind_of_order_is_decided_in_this_method": true, "net_moment_μB_per_formula_unit": 3.12, "formation_energy_with_spin_orbit_eV_per_atom": -1.215, "band_gap_with_spin_orbit_eV": 0.0, "states_at_fermi_level_with_spin_orbit_per_eV_per_atom": 0.4, "dimensions_of_bonding": 3, "is_polar": false, "nearest_neighbours_Å": {"Ir–O": 1.91, "Fe–O": 1.98}, "neighbours": {"Fe": "6 O (2 at 1.98 and 4 at 2.01 Å) [FeO₆ octahedron, angles 81 to 98°]", "Ir": "6 O (2 at 1.91, 2 at 1.97 and 2 at 1.98 Å) [IrO₆ octahedron, angles 79 to 97°]", "O1": "1 Ir at 1.91 Å and 2 Fe at 1.98 and 2.01 Å", "O2": "2 Ir at 1.97 and 1.98 Å and 1 Fe at 2.01 Å"}, "shortest_distances_of_other_pairs_Å": {"Fe–Fe": 3.04, "Ir–Ir": 3.05, "Fe–Ir": 3.51}, "lowest_mixture_of_other_formulas": [{"formula": "FeIr2O6", "space_group": "P4_2/mnm", "share_of_atoms": 0.75, "formation_energy_eV_per_atom": -1.194, "structure_is_from": "our own calculations"}, {"formula": "Fe2O3", "space_group": "R-3c", "share_of_atoms": 0.208, "formation_energy_eV_per_atom": -1.703, "structure_is_from": "the Materials Project"}, {"formula": "O2", "share_of_atoms": 0.042}], "energy_above_that_mixture_meV_per_atom": 56}, "structure": {"cell": {"a": 4.417, "b": 5.582, "c": 5.087, "beta": 91.49}, "sites": [["Fe", "2e", 0, 0.1484, 0.25], ["Ir", "2f", 0.5, 0.6513, 0.25], ["O", "4g", 0.2361, 0.1185, 0.5851], ["O", "4g", 0.2702, 0.388, 0.0751]], "relaxed_in": "r²SCAN+U (U = 2.5 eV on Fe)", "before_relaxation": {"source": "a calculated one from the Open Quantum Materials Database", "space_group": "P2/c", "cell": {"a": 4.402, "b": 5.584, "c": 5.091, "beta": 91.36}, "sites": [["Fe", "2e", 0, 0.1469, 0.25], ["Ir", "2f", 0.5, 0.6506, 0.25], ["O", "4g", 0.237, 0.116, 0.5846], ["O", "4g", 0.2646, 0.3879, 0.0751]]}}, "notes_on_the_results": {"notes": ["Through its 6 O, Fe shares edges with 2 Fe, and corners with 8 Ir. Through its 6 O, Ir shares edges with 2 Ir, and corners with 8 Fe.", "Another structure of this formula, one from Alexandria in space group I4_1md, lies 48 meV per atom below the crystal. That structure has a formation energy of −1.242 eV per atom and 10.6 Å³ per atom, and is listed with 12 atoms in its primitive cell. On its own mesh of k-points, that structure's gap is zero in r²SCAN+U (a full calculation may find another magnetic order, and a gap that differs by about 1 eV).", "Occupations of the d shells' natural orbitals, out of 1 for each spin, with U = 2.5 eV on Fe: Fe, majority 0.99 × 3, 0.97 × 2 and minority 0.27, 0.26, 0.13, 0.10, 0.09.", "The electrons with a U may settle in several states, and this is the lowest that a search found in this cell.", "The crystal comes out as a metal with its U, which suits insulators: a U favours moments, and an order of charges or orbitals that would open a gap can be missed.", "That build's U acts on slightly different orbitals, and its runs started from the ground state's moments, but not from its filling of the orbitals. The spins' common axis was held where it started, and another may be lower in energy. Of the runs with and without the coupling, our DFT code warned, as it usually does for a metal with a U, that a state with another order of spins, orbitals or charges may be lower and have a gap.", "With spin–orbit coupling, Ir's spin density can point many ways within each atom, and r²SCAN has no unique form for that. The run with it takes the locally collinear form, which follows the spin's direction at each point. The gap and Ir's spin can depend strongly on that choice, and on the code. The projected form, which is our DFT code's default and takes only the spin along one axis, tends to give narrower gaps, and the multicollinear form wider ones. None is known to be the most accurate. We haven't tested this form's energies or densities of states against another code."]}, "run_times": {"relaxation_and_ground_state": ["The learned potential PET-OMat, first guess at the structure, which DFT may not use (12 atoms): 9 s on 4 vCPUs (Intel Xeon).", "Our DFT code, r²SCAN+U single point (12 atoms, 72 k-points, spin-polarised): 33 s on 4 vCPUs (AMD EPYC).", "Our DFT code, r²SCAN+U single point, 2 runs (24 atoms, spin-polarised, light settings): 38 s (108 k-points) and 2.8 min (112 k-points) on 16 vCPUs.", "Our DFT code, r²SCAN+U search for the lowest filling of the orbitals, 2 runs (12 atoms, 24 k-points, spin-polarised, light settings): 9 to 14 s each on 4 vCPUs (AMD EPYC).", "Our DFT code, r²SCAN+U single point, 5 runs (12 atoms): from 8 s (48 k-points, spin-polarised, light settings) to 14 s (72 k-points, spin-polarised) on 4 vCPUs (AMD EPYC), summing to 56 s.", "Our DFT code, r²SCAN+U single point, 32 runs (spin-polarised): from 5 s (12 atoms, 240 k-points, light settings) to 59 s (48 atoms, 100 k-points) on 16 vCPUs, summing to 9.9 min.", "Our DFT code, r²SCAN+U relaxation, 4 runs (spin-polarised): from 31 s (12 atoms, 300 k-points, 6 steps) to 1.8 min (48 atoms, 96 k-points, 10 steps) on 16 vCPUs, summing to 5.0 min.", "Our DFT code, r²SCAN+U single point with band energies (12 atoms, 672 k-points, bands at 513 k-points, spin-polarised): 20 s on 16 vCPUs (AMD EPYC).", "Our DFT code, r²SCAN+U single point (12 atoms, 160 k-points, with the density of states on a finer mesh, spin-polarised): 5.4 min on 4 vCPUs (Intel Xeon).", "Our DFT code, r²SCAN+U+SOC single point (12 atoms, 160 k-points, with the density of states on a finer mesh): 22 min on 4 vCPUs (Intel Xeon).", "Together these used 7.0 vCPU-hours."]}}